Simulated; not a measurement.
{"formula": "CsRb2MgF5", "space_group": "Immm", "property": "effective masses", "method": {"name": "r²SCAN without spin–orbit coupling or phonons, as the bare bands' conductivity masses, averaged over each edge's carriers at 300 K", "program": "The DFT code and BoltzTraP2 26.3.1", "known_error": "We have no test on bands as narrow as its holes', whose masses depend strongly on the functional, and whose real carriers often hop as small polarons, while in our tests the electrons' masses of 12 semiconductors were 8% off HSE06's."}, "notes": ["A carrier's mass is the harmonic mean over directions.", "The distance to the next band is the least at one k-point, among the states within 0.1 eV of the edge.", "Coordinates of k are in the reciprocal axes of the conventional cell.", "The remaining notes are on the crystal's structure and ground state.", "The gap of a halide in r²SCAN is typically 25 to 35% too narrow, by our tests."], "values": {"electron_mass_mₑ": 0.58, "electron_masses_by_direction_mₑ": {"along c": 0.56, "along b": 0.58, "along a": 0.6}, "electron_density_of_states_mass_mₑ": 0.57, "effective_density_of_conduction_states_at_300_K_per_cm3": 1.1e+19, "conduction_bottom_at": "Γ", "distance_to_the_next_conduction_band_eV": 1.8, "hole_mass_mₑ": 10, "hole_masses_by_direction_mₑ": {"along a": 5.7, "along b": 10, "along c": 42}, "hole_density_of_states_mass_mₑ": 20, "effective_density_of_valence_states_at_300_K_per_cm3": 2.3e+21, "valence_top_at": "near k = (0.36, 0.5, 0.5)", "distance_to_the_next_valence_band_eV": 0.0}, "structure": {"cell": {"a": 4.084, "b": 6.465, "c": 12.666}, "sites": [["Cs", "2a", 0, 0, 0], ["Rb", "4j", 0.5, 0, 0.2811], ["Mg", "2c", 0.5, 0.5, 0], ["F", "2d", 0.5, 0, 0.5], ["F", "8l", 0, 0.2164, 0.3853]], "relaxed_in": "r²SCAN", "starting_structure": "a calculated one from the Alexandria database"}, "ground_state": {"method": "r²SCAN", "program": "dft", "energy_above_hull_meV_per_atom": 12, "magnetic_order": "none"}, "run_times": {"this_property": ["r²SCAN single point with band energies, 2 runs (9 atoms, 72 k-points): 4 s (bands at 1 k-point) and 10 s (bands at 65 k-points) on 4 vCPUs.", "r²SCAN single point with band energies, 4 runs (9 atoms, 72 k-points): from 6 s (bands at 283 k-points) to 8 s (bands at 320 k-points) on 16 vCPUs, summing to 26 s.", "BoltzTraP2, band interpolation and Boltzmann transport (9 atoms, 8 bands, 508 irreducible k-points): 9 s on 4 vCPUs (Intel Xeon).", "Together these used 8.5 vCPU-minutes."]}}